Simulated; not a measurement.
{"formula": "HoPdBi", "space_group": "F-43m", "property": "point defect", "of": {"defect": "Sb on Bi's site"}, "method": {"name": "r²SCAN supercell at one k-point, searched from several starting structures in PBEsol, corrected for its size, and set against HSE06's band edges", "program": "VASP 6.6.1, with our DFT code for the band edges and the permittivity, and pydefect 0.10.1 for the correction", "known_error": "This sort of defect wasn't checked systematically, but donors' levels deeper than 0.1 eV were 0.4 eV from measured ones on average, and anion vacancies' 0.6 eV; formation energies were 0.5 eV off for Schottky and Frenkel pairs, nearly all in halides, and a like calculation of neutral oxygen vacancies was 0.8 eV off; those tests had no host whose gap r²SCAN closes."}, "notes": ["An electron that might trap itself beside it wasn't sought. Only the nearest neighbours are listed, so longer bonds may be left out.", "The remaining notes are on the crystal's structure and ground state.", "Ho is calculated as trivalent, with its 4f electrons held in the core, so their moment and levels are left out. Its PAW file is pslibrary's, regenerated with an added f projector that was set by agreement with VASP.", "The ground state's values with spin–orbit coupling are our DFT code's without it, plus the changes that VASP finds in r²SCAN, since our DFT code can't add it with our PAW files that hold 4f electrons in the core."], "caution": "The crystal's structure or ground state is in some doubt; see the notes after the results.", "values": {"host_band_gap_eV": 0.14, "stable_charges": [0], "transition_levels": [], "formation_energy_with_fermi_level_at_valence_band_top_eV": {"0": 0.03}, "formation_energy_with_fermi_level_in_mid_gap_eV": 0.03, "growth_for_these_energies": {"favours_the_defect": "most", "chemical_potentials_from_elements_at_0_K_eV": {"Sb": -0.6, "Bi": 0.0}, "in_equilibrium_with": ["solid HoPdSb from OQMD"]}}, "structure": {"cell": {"a": 6.65}, "sites": [["Ho", "4a", 0, 0, 0], ["Pd", "4c", 0.25, 0.25, 0.25], ["Bi", "4b", 0.5, 0.5, 0.5]], "relaxed_in": "r²SCAN", "starting_structure": "a calculated one from the Materials Project"}, "ground_state": {"method": "r²SCAN", "program": "our DFT code", "energy_above_hull_meV_per_atom": 0, "magnetic_order_without_4f_moments": "none"}, "notes_on_the_results": {"notes": ["Charges from +2 to −2 were calculated, in a supercell of 48 atoms whose images lie 11.5 Å apart. There, at one mean-value k-point, away from Γ, VASP relaxed 15 defect structures with PBEsol, and then, with r²SCAN, the best at each charge that the defect held. A relaxation stops, often at its first step in the second functional, once it is predicted to gain under 4 meV more in the first or 8 meV in the second, and that gain is counted. One that runs out of steps may have up to 50 meV left. The size correction (after Kumagai and Oba) uses a static permittivity of 20, from our DFT code's perturbation theory with r²SCAN. That functional gives this crystal next to no gap, so the permittivity is a rough one, from a coarse k-mesh that avoids the points of high symmetry.", "Aligned by the mean electrostatic potential, HSE06's valence-band top lies 0.09 eV below r²SCAN's, and its conduction-band bottom 0.05 eV above r²SCAN's, whose gap is 0.00 eV with the supercell's settings. Since its bands meet or nearly do, r²SCAN's edges needn't be the same states as HSE06's, so whatever rests on them is rough. Spin–orbit coupling is left out, and may narrow that gap by up to about 1 eV. The 4f electrons of Ho are held in the core, so any band edge, level or trapping that they would bring is left out. Unless it is said below, a deep level stays put while those edges move, so its depth changes by that edge's shift.", "The defect is neutral at every Fermi level, with no level in the gap.", "At a charge of 0, it has 4 Pd at 2.82 Å and 6 Ho at 3.31 Å, where Bi had 4 Pd at 2.88 Å and 6 Ho at 3.33 Å.", "The remaining notes are on the crystal's structure and ground state.", "The ground state's bands, in r²SCAN, touch or overlap only slightly, and that functional can close a real gap."]}, "run_times": {"this_property": ["Our DFT code, r²SCAN single point, 2 runs (3 atoms): 5 s (5×5×5 k-mesh) and 10 s (14×14×14 k-mesh) on 4 vCPUs (AMD EPYC).", "Our DFT code, HSE06 single point (3 atoms, 6×6×6 k-mesh): 10 s on 16 vCPUs (AMD EPYC).", "Our DFT code, HSE06 single point with band energies, 3 runs (3 atoms, 6×6×6 k-mesh, bands at 2 k-points): 25 to 27 s each on 16 vCPUs (AMD EPYC), summing to 77 s.", "Our DFT code, r²SCAN single point with band energies (3 atoms, 6×6×6 k-mesh, bands at 4 k-points): 7 s on 4 vCPUs (AMD EPYC).", "Our DFT code, r²SCAN DFPT permittivity and Born charges with their ground state (3 atoms, 5×5×5 k-mesh): 34 s on 4 vCPUs (AMD EPYC).", "Our DFT code, r²SCAN DFPT Γ-point phonons with their ground state (3 atoms, 5×5×5 k-mesh): 57 s on 4 vCPUs (AMD EPYC).", "pydefect, finite-size charge corrections, 12 runs: 2 s each on 4 vCPUs (AMD EPYC), summing to 24 s.", "Its runs, timed or not, include those on the perfect crystal, and any on an element, but not those behind its hull of competing phases."]}}